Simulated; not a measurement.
{"formula": "Ca3Ga2Si2", "space_group": "Immm", "property": "optical response and colour of a metal", "method": {"name": "r²SCAN", "program": "dft", "known_error": "In our tests on 21 metals, its reflectance near 633 nm missed the measured one by 4 percentage points in the median, but by 19 to 28 in copper, TiN and AuAl₂, and in an earlier test by 38 in VN."}, "notes": ["The spectrum is that of independent particles, without local fields or spin–orbit coupling. The free electrons' damping isn't calculated, but taken as 0.1 eV. The transitions between bands are smeared by 0.1 eV, and their lifetimes, which would smooth peaks and dips, are left out.", "A reflectance is a flat surface's at normal incidence, and the colour is that of its mirror reflection in daylight. They and ε are means over polarisations. The film is free-standing and has that mean ε, and the sunlight is AM1.5G. The sphere is far smaller than the wavelength, and a value for a range is a mean over photon energy.", "The lowest plasmon is taken as the first energy at which ε₁ rises through zero with an ε₂ under 2, or under 5 if that zero is sharp. The strongest peak of energy loss can lie far higher."], "values": {"unscreened_plasma_energy_of_free_electrons_eV": 2.74, "least_unscreened_plasma_energy_over_polarisations_eV": 1.27, "polarisation_of_plasmon_and_onset": "along a", "lowest_plasmon_eV": 0.77, "interband_onset_eV": 0.65, "width_of_clear_window_above_plasmon_eV": 0.0, "reflectance_percent": {"450 nm": 44, "550 nm": 42, "633 nm": 40, "650 nm": 39}, "permittivity_at_633_nm": {"ε1": 13, "ε2": 12}, "interband_ε2": {"0.5 eV": 6.4, "0.75 eV": 5.6, "1 eV": 13, "1.25 eV": 12, "1.5 eV": 7.4, "2 eV": 13, "3 eV": 14, "5 eV": 7.5}, "colour_CIELAB": {"L*": 71, "a*": -1, "b*": -2, "C*": 2}, "sunlight_absorbed_by_an_opaque_piece_percent": 58, "daylight_through_a_10_nm_film_percent": 28, "width_of_hyperbolic_range_eV": 0.62, "absorption_of_a_small_sphere_in_water_um2_per_um3": {"400 to 700 nm": 11, "700 to 1350 nm": 6.0}, "mean_interband_ε2_from_800_to_2500_nm": 9.2}, "structure": {"cell": {"a": 4.037, "b": 4.496, "c": 18.151}, "sites": [["Ca", "2a", 0, 0, 0], ["Ca", "4j", 0.5, 0, 0.1845], ["Ga", "4i", 0, 0, 0.4335], ["Si", "4j", 0.5, 0, 0.3578]], "relaxed_in": "r²SCAN", "starting_structure": "a calculated one, made by putting other elements into a structure from the Materials Project or the Crystallography Open Database and relaxing it with the learned potential PET-OMat"}, "ground_state": {"method": "r²SCAN", "program": "dft", "energy_above_hull_meV_per_atom": 0, "magnetic_order": "none"}, "notes_on_the_results": {"notes": ["The free electrons' plasma energy is 2.74 eV (3.4 along a, 3.1 along b and 1.3 along c). The plasmon is given for light polarised along a, where the crystal conducts best. With the transitions between bands, the lowest plasmon lies at 0.77 eV, where that polarisation's ε₁ rises through zero and ε₂, with the free electrons' part, is 3.8. With such a loss a zero counts only if its width is under a fifth of its energy, and this one's width is 0.14 eV, which depends on the assumed damping. By axis, the lowest plasmons are: 0.77 eV along a, none under 8 eV (a zero at 1.08 eV is too damped) along b and none under 8 eV (a zero at 0.23 eV is too damped) along c.", "Up to 8 eV, the mean ε₂ of the transitions between bands has local peaks of 14 at 1.1 eV and 17 at 2.5 eV. For light polarised along a, the ε₂ of the transitions between bands first reaches 1 at 0.65 eV. It is over 1 at the plasmon, so no clear window, in which it would stay under 1, opens there.", "At 633 nm, by axis, ε is 17 + 17i along a, 10 + 6.4i along b and 13 + 12i along c. Depending on the polarisation, it reflects 47% along a, 32% along b and 41% along c, a contrast of 14 points by the unrounded values.", "Between 0.5 and 5 eV, a small sphere of it in water absorbs with its most prominent peak at 0.98 eV, where its cross-section for each volume is 10 μm² per μm³ and ε is −2.6 + 3.7i for the polarisation that absorbs most. By 5 eV that cross-section has risen further, to 69. The sphere's plasmon needs ε₁ near −3.5 and a small ε₂.", "From 0.3 eV, the lowest energy that is looked at, to 0.92 eV the crystal is hyperbolic: ε₁ is negative for one polarisation and positive for another, and in both larger in size than ε₂. The loss matters least at 0.43 eV, where ε is −40 + 14i along a, −33 + 30i along b and 20 + 3.2i along c. Its upper end is set by the negative ε₁, and just beyond it ε is −4.2 + 4.3i along b."]}, "run_times": {"this_property": ["r²SCAN single point with independent-particle optics (7 atoms, 392 k-points, 62 empty bands, k·p interpolation between the k-points): 14 min on 4 vCPUs (Intel Xeon 6975P-C)."]}}